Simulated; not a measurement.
{"formula": "Ca7In2Ga", "space_group": "C2/c", "property": "orbital make-up of the electronic states", "method": {"name": "r²SCAN, with Löwdin's projections of the states", "program": "our DFT code", "known_error": "In our tests on 61 crystals, our DFT code and VASP agreed within 0.05 eV on a centre and 1 point on a share nine times in ten, but another choice of orbitals often changes a share by 10 to 60% of itself, and typically moves a centre by 0.1 eV, or by 0.3 for an early metal's d and 0.7 for a metal's p."}, "notes": ["Our DFT code projects the states on free atoms' orbitals, made orthogonal by Löwdin's method, and our own script averages over energy, so counts and shares are approximate.", "A shell's centre is the mean energy of the middle 80% of its filled states, over all its element's atoms, and its marks are the means around their 10% and 90% points. Its count includes its share of the bonds, so a formally empty shell has one too.", "Energies are from the Fermi level, and states are counted down to −17 eV. A shell may have gaps between its marks, so its centre is a mean and needn't be a level. Weight in a distant band can pull a mark far out, and the centre too.", "Densities of states are of both spins, and are converged to about 5%, except beside narrow peaks and in dips. Those at the Fermi level are averaged over about 0.1 eV, so beside a steep edge they take in its tail.", "The rest of the states lies in shells that aren't named, such as most elements' outer s, or in no orbital, as between the atoms. Most metals' empty p shells aren't projected on, so their neighbours' counts and shares take in part of that weight.", "The empty d shell of Ca is projected on for the shares, and not for the counts.", "The d shell of Ca is wide enough to take in part of the neighbours' states, so its weight at the Fermi level can be too high.", "These states are calculated without spin–orbit coupling, which would split In 5p."], "caution": "The crystal's structure or ground state is in some doubt; see the notes after the results.", "values": {"filled_shells": {"In 5s": {"electrons_per_atom": 1.6, "centre_eV": -5.23, "lower_mark_eV": -5.9, "upper_mark_eV": -2.9}, "In 5p": {"electrons_per_atom": 3.7, "centre_eV": -1.09, "lower_mark_eV": -2.3, "upper_mark_eV": -0.2}, "Ga 4s": {"electrons_per_atom": 1.7, "centre_eV": -5.66, "lower_mark_eV": -6.2, "upper_mark_eV": -3.4}, "Ga 4p": {"electrons_per_atom": 3.7, "centre_eV": -1.01, "lower_mark_eV": -2.3, "upper_mark_eV": -0.2}}, "states_at_the_fermi_level_per_eV_per_atom": 0.45, "mean_states_per_eV_per_atom_in_ranges_from_the_fermi_level": {"−1.5 to 0 eV": 0.72, "−0.3 to 0 eV": 0.78, "0 to 0.3 eV": 0.35, "0 to 1.5 eV": 0.86}, "shares_at_the_fermi_level_percent": {"Ca 3d": 41, "In 5p": 36, "Ga 4p": 14, "the rest": 8}, "states_at_the_fermi_level_per_eV_per_atom_of_its_element": {"Ca 3d": 0.27, "In 5s": 0.008, "In 5p": 0.82, "Ga 4s": 0.008, "Ga 4p": 0.65}}, "structure": {"cell": {"a": 17.333, "b": 8.342, "c": 10.685, "beta": 120.76}, "sites": [["Ca", "4e", 0, 0.1082, 0.25], ["Ca", "8f", 0.0944, 0.3241, 0.5954], ["Ca", "8f", 0.1391, 0.2348, 0.9969], ["Ca", "8f", 0.1978, 0.3881, 0.3615], ["In", "8f", 0.1935, -0.0007, 0.7973], ["Ga", "4e", 0, 0.4944, 0.25]], "relaxed_in": "r²SCAN", "starting_structure": "a calculated one from the Alexandria database"}, "ground_state": {"method": "r²SCAN", "program": "our DFT code", "energy_above_hull_meV_per_atom": 68, "magnetic_order": "ferromagnetic"}, "notes_on_the_results": {"notes": ["Within 1.5 eV of the Fermi level the density of states, per eV and atom and averaged over about 0.1 eV, is highest (1.29) at +0.95 eV. Within 1.5 eV of the Fermi level it is lowest (0.25) at +0.30 eV.", "The remaining notes are on the crystal's structure and ground state.", "DFT often gives a metal weak moments that the real one lacks, so this one's may not be real."]}, "run_times": {"this_property": ["Our DFT code, r²SCAN single point with density of states, 4 runs (20 atoms, 6×6×6 k-mesh, 10×10×10 k-mesh for the density of states, spin-polarised): 15 to 24 min each on 16 vCPUs (Intel Xeon), summing to 78 min.", "Of these, the runs added for the analysis of the shells (methods run: r²SCAN) used 10 vCPU-hours.", "Of these, the runs added for the analysis of the Fermi level (methods run: r²SCAN) used 11 vCPU-hours.", "A calculation may also rest on runs that weren't added for it."]}}